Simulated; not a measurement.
{"material": "Nb₃Pt on c-BN(001)", "family": "contacts to nitride semiconductors", "design": {"semiconductor": "c-BN", "face": "(001)", "contact": "Nb3Pt"}, "name": "Nb₃Pt on c-BN(001)", "semiconductor": "c-BN", "semiconductor_face": "(001)", "contact": "Nb3Pt", "contact_structure": "relaxed from COD 1538015", "contact_space_group": "Pm-3n", "spin": "none, so any magnetic order is left out", "terminating_element": null, "segregated_element": null, "method": "Periodic cells of alternating semiconductor and contact, each with two interfaces and its own orientation of the contact, which takes the strain. The learned potential PET-MAD chose each cell's endings and arrangement. Our DFT code then relaxed all but the semiconductor's middle in r²SCAN (PAW, 480 eV). A barrier joins r²SCAN's Fermi level to the bulk's HSE06 band edges through the electrostatic potential in that middle, with spin–orbit coupling in the valence edge. It and the interface energy are means of the cell's two interfaces. The interface energy is against the bulk semiconductor and the strained contact, whose strain energy is the learned potential's, at the chemical potentials given, which are in the middle of any range that is left free, and against the pure element for any added atoms. That with no reservoir has each cell at the potentials that favour it least, of those that the two crystals allow. A relaxation has settled once its forces are under 0.12 eV/Å and the next step promises under 0.03 eV, or once they are under 0.35 eV/Å and two steps have gained under 0.03 eV.", "check_against_measurements": {"summary": "This method failed its comparison with measurements on such contacts. Against published electron barriers of 13 contacts on GaN and AlN, it was 1.16 eV off (root mean square), though studies of n-type and p-type layers differ by more than that among themselves. Within one study, the difference between two contacts was 1.00 eV off, which is worse than the 0.42 eV of predicting none. AlGaN₂, BN, most compounds and interface energies are unchecked. That comparison came before the search was made to favour stoichiometric faces, and a rerun of most of its cases was still worse than predicting none. The calculated gaps of GaN and AlN are 3.15 and 5.61 eV, against a measured 3.43 (Liu et al., MRS Proceedings) and 6.02 (Physical Review B 82, 075208, 2010). So these values are this method's, and aren't known to be a real contact's.", "properties": {}}, "notes": ["with one cell, the barrier is that of the arrangement found, and another search could give a different one", "every interface is clean and at 0 K; the search lets the outer 3 to 4 Å of each crystal mix, which for a reactive metal can take up most or all of the contact, as that may be only 11 Å thick", "the search is short and can miss the lowest arrangement, and the barriers have no image lowering or band bending", "the k-mesh is shifted to leave out the zone's centre, so states at a band's very edge aren't sampled; a negative barrier means that the Fermi level lies in the band, and its size is rough", "VASP supplied the band edges' small steps from the k-mesh to the true extrema, and the spin–orbit shift", "in choosing the cells, any more or less N than a stoichiometric face has was priced at whichever end of the semiconductor's range of chemical potentials favours it least"], "electron_barrier_eV": 3.62, "hole_barrier_eV": 2.16, "hse06_band_gap_eV": 5.78, "interface_energy_J_per_m2": 2.95, "interface_energy_with_no_reservoir_J_per_m2": 2.95, "values_are": "means over the cells", "cells_without_a_result": 0, "barrier_standard_error_eV": 0.33, "barrier_standard_error_is": "from the difference between a cell's two interfaces", "chemical_potentials_against_the_elements_eV": {"B": -1.32, "N": -1.32, "Nb": -0.3, "Pt": -0.91}, "cells": [{"contact_face": "(100)", "contact_strains_percent": [-1.2, -1.2], "area_angstrom2": 26.1, "formula": "B36N36Nb15Pt5", "electron_barrier_eV": 3.62, "hole_barrier_eV": 2.16, "interface_energy_J_per_m2": 2.95, "rough_electron_barriers_at_the_semiconductors_upper_and_lower_faces_from_the_field_in_its_middle_eV": [3.3, 3.95], "k_mesh": [6, 6, 1], "largest_force_eV_per_angstrom": 0.307, "relaxation_settled": true, "thickest_mixed_layer_angstrom": 0.0, "contact_atoms": 20, "contact_atoms_over_3.6_angstrom_from_the_semiconductors": 12, "structure_from_the_learned_potential": {"lattice_angstrom": [[5.11, 0.0, 0.0], [0.0, 5.11, 0.0], [-0.035, -2.554, 29.471]], "species": ["Nb", "Nb", "Pt", "Nb", "Pt", "Nb", "Nb", "B", "B", "N", "N", "N", "N", "B", "B", "B", "B", "N", "N", "N", "N", "B", "B", "B", "B", "N", "N", "N", "N", "B", "B", "B", "B", "N", "N", "N", "N", "B", "B", "B", "B", "N", "N", "N", "N", "B", "B", "B", "B", "N", "N", "N", "N", "B", "B", "B", "B", "N", "N", "N", "N", "B", "B", "B", "B", "N", "N", "N", "N", "B", "B", "B", "B", "N", "N", "N", "N", "B", "B", "Nb", "Pt", "Nb", "Nb", "Nb", "Pt", "Nb", "Nb", "Nb", "Nb", "Nb", "Pt", "Nb"], "cartesian_positions_angstrom": [[3.833, 3.822, -11.019], [3.832, 1.278, -11.016], [1.282, 2.548, -10.787], [1.275, 5.104, -9.405], [3.831, 5.103, -8.694], [0.004, 2.552, -8.054], [2.557, 2.552, -8.053], [2.262, 5.108, -7.141], [0.29, 5.108, -7.138], [2.531, 1.255, -6.31], [0.024, 3.854, -6.308], [0.025, 1.256, -6.308], [2.531, 3.854, -6.309], [3.833, 1.27, -5.449], [3.833, 3.84, -5.448], [1.279, 1.304, -5.402], [1.278, 3.807, -5.403], [3.832, 2.554, -4.528], [3.831, 5.11, -4.509], [1.277, 0.0, -4.498], [1.277, 2.555, -4.492], [2.561, 2.555, -3.614], [2.556, 0.0, -3.612], [5.105, 2.555, -3.614], [5.109, 0.0, -3.613], [2.555, 3.832, -2.71], [2.555, 1.278, -2.71], [5.11, 3.832, -2.71], [5.11, 1.278, -2.71], [3.832, 1.278, -1.807], [3.832, 3.832, -1.807], [1.278, 1.278, -1.807], [1.278, 3.832, -1.807], [3.832, 2.555, -0.903], [3.832, 5.11, -0.903], [1.278, 2.555, -0.903], [1.278, 5.11, -0.903], [0.0, 0.0, 0.0], [0.0, 2.555, 0.0], [2.555, 0.0, 0.0], [2.555, 2.555, 0.0], [0.0, 1.278, 0.903], [0.0, 3.832, 0.903], [2.555, 1.278, 0.903], [2.555, 3.832, 0.903], [1.278, 3.832, 1.807], [1.278, 1.278, 1.807], [3.832, 3.832, 1.807], [3.832, 1.278, 1.807], [1.278, 5.11, 2.71], [1.278, 2.555, 2.71], [3.832, 5.11, 2.71], [3.832, 2.555, 2.71], [2.555, 2.555, 3.61], [2.554, 0.0, 3.606], [0.001, 2.555, 3.608], [0.002, 0.0, 3.604], [2.555, 3.836, 4.512], [2.555, 1.274, 4.512], [5.112, 1.273, 4.509], [5.112, 3.836, 4.508], [3.837, 3.844, 5.405], [3.837, 1.266, 5.405], [1.277, 3.838, 5.408], [1.277, 1.272, 5.408], [3.839, 2.555, 6.285], [1.276, 2.555, 6.306], [1.274, 5.11, 6.324], [3.835, 5.11, 6.323], [2.578, 2.554, 7.178], [5.095, 2.553, 7.196], [2.524, -0.001, 7.245], [0.029, 5.109, 7.252], [2.595, 1.29, 8.108], [2.596, 3.818, 8.109], [5.069, 3.827, 8.138], [5.07, 1.282, 8.138], [3.817, 1.271, 8.956], [3.817, 3.841, 8.958], [1.298, 2.553, 9.339], [3.838, 2.551, 10.718], [5.124, -0.0, 10.673], [2.586, 5.108, 10.813], [1.262, 2.554, 12.026], [1.228, 5.107, 13.359], [3.812, 1.276, 13.31], [3.812, 3.833, 13.308], [1.244, 2.551, 14.654], [5.092, 5.104, 15.992], [2.516, 5.104, 15.957], [3.8, 2.55, 15.893], [1.246, 2.551, 17.284]]}, "structure_relaxed_in_r2scan": {"lattice_angstrom": [[5.11, 0.0, 0.0], [0.0, 5.11, 0.0], [-0.027, -2.557, 29.577]], "species": ["Nb", "Nb", "Pt", "Nb", "Pt", "Nb", "Nb", "B", "B", "N", "N", "N", "N", "B", "B", "B", "B", "N", "N", "N", "N", "B", "B", "B", "B", "N", "N", "N", "N", "B", "B", "B", "B", "N", "N", "N", "N", "B", "B", "B", "B", "N", "N", "N", "N", "B", "B", "B", "B", "N", "N", "N", "N", "B", "B", "B", "B", "N", "N", "N", "N", "B", "B", "B", "B", "N", "N", "N", "N", "B", "B", "B", "B", "N", "N", "N", "N", "B", "B", "Nb", "Pt", "Nb", "Nb", "Nb", "Pt", "Nb", "Nb", "Nb", "Nb", "Nb", "Pt", "Nb"], "cartesian_positions_angstrom": [[3.829, 3.83, -11.106], [3.828, 1.282, -11.108], [1.28, 2.556, -10.942], [1.278, 5.112, -9.674], [3.832, 5.111, -8.788], [0.013, 2.556, -8.112], [2.54, 2.556, -8.105], [2.646, 5.112, -7.068], [-0.094, 5.11, -7.067], [2.533, 1.249, -6.314], [0.012, 3.864, -6.314], [0.013, 1.246, -6.316], [2.532, 3.864, -6.317], [3.828, 1.288, -5.425], [3.824, 3.818, -5.425], [1.273, 1.285, -5.417], [1.274, 3.826, -5.417], [3.826, 2.552, -4.528], [3.826, 5.108, -4.516], [1.273, 0.0, -4.504], [1.273, 2.556, -4.518], [2.545, 2.555, -3.616], [2.552, -0.0, -3.613], [5.109, 2.555, -3.618], [5.103, 0.0, -3.616], [2.555, 3.832, -2.71], [2.555, 1.278, -2.71], [5.11, 3.832, -2.71], [5.11, 1.278, -2.71], [3.832, 1.278, -1.807], [3.832, 3.832, -1.807], [1.278, 1.278, -1.807], [1.278, 3.832, -1.807], [3.832, 2.555, -0.903], [3.832, 5.11, -0.903], [1.278, 2.555, -0.903], [1.278, 5.11, -0.903], [0.0, 0.0, 0.0], [0.0, 2.555, 0.0], [2.555, 0.0, 0.0], [2.555, 2.555, 0.0], [0.0, 1.278, 0.903], [0.0, 3.832, 0.903], [2.555, 1.278, 0.903], [2.555, 3.832, 0.903], [1.278, 3.832, 1.807], [1.278, 1.278, 1.807], [3.832, 3.832, 1.807], [3.832, 1.278, 1.807], [1.278, 5.11, 2.71], [1.278, 2.555, 2.71], [3.832, 5.11, 2.71], [3.832, 2.555, 2.71], [2.554, 2.552, 3.612], [2.554, -0.005, 3.611], [-0.0, 2.551, 3.609], [0.001, -0.003, 3.606], [2.55, 3.83, 4.524], [2.553, 1.272, 4.519], [5.105, 1.27, 4.513], [5.112, 3.832, 4.512], [3.838, 3.843, 5.413], [3.834, 1.265, 5.417], [1.268, 3.837, 5.422], [1.269, 1.269, 5.413], [3.837, 2.556, 6.301], [1.27, 2.549, 6.322], [1.27, 5.112, 6.331], [3.838, 5.107, 6.328], [2.574, 2.555, 7.179], [5.09, 2.554, 7.224], [2.518, 0.004, 7.24], [0.025, 5.111, 7.257], [2.58, 1.29, 8.095], [2.582, 3.823, 8.091], [5.062, 3.845, 8.175], [5.067, 1.266, 8.176], [3.778, 1.23, 8.945], [3.776, 3.885, 8.947], [1.333, 2.557, 9.353], [3.884, 2.556, 10.709], [5.137, 0.0, 10.545], [2.646, 5.111, 10.986], [1.293, 2.555, 12.003], [1.183, 5.111, 13.406], [3.822, 1.269, 13.334], [3.823, 3.843, 13.335], [1.271, 2.556, 14.651], [5.081, 5.11, 16.009], [2.51, 5.112, 15.936], [3.811, 2.556, 15.886], [1.259, 2.554, 17.307]]}}], "run_times": ["structure search with the learned potential PET-MAD, 2 runs (92 to 148 atoms): 643 to 1,243 s each on 16 vCPUs (AMD EPYC).", "r²SCAN relaxation in our DFT code (92 atoms): 132 s on 16 vCPUs (AMD EPYC).", "r²SCAN single point in our DFT code (92 atoms): 142 s on 16 vCPUs (AMD EPYC)."]}